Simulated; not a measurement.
{"formula": "Cs5PdAs2", "space_group": "P6_3/mmc", "property": "plasma frequency and Fermi velocity", "method": {"name": "r²SCAN+rVV10", "program": "The DFT code and BoltzTraP2 26.3.1", "known_error": "In our tests on 28 metals, its plasma frequencies missed the measured ones by 13% in the median and were mostly too high, most of all in the magnets Fe and FeSn, at 1.7 and 2.6 times the measured."}, "notes": ["BoltzTraP2 interpolated the bands from 9030 irreducible k-points. The sums over the Fermi surface are at 300 K, without spin–orbit coupling. The plasma frequency is Drude's, unscreened. All electrons are taken to have one mean free path λ, which isn't calculated. Correlations that make electrons heavier are left out.", "These are the figures of the magnetic order that is given, and can change much with that order.", "The remaining notes are on the crystal's structure and ground state.", "r²SCAN+rVV10 can give a metal moments that are too large, or that the real one lacks, and can choose the wrong order."], "caution": "Some of these results are doubtful; see the notes after them.", "values": {"plasma_frequency_eV": 0.79, "rms_fermi_velocity_1e5_m_per_s": 1.25, "resistivity_times_mean_free_path_1e-16_ohm_m2": 111, "lowest_plasma_frequency_eV": 0.59, "highest_plasma_frequency_eV": 1.09, "resistivity_times_mean_free_path_along_best_axis_1e-16_ohm_m2": 64.1, "resistivity_times_mean_free_path_along_worst_axis_1e-16_ohm_m2": 177, "spin_polarisation_of_current_percent": -99}, "structure": {"cell": {"a": 6.121, "c": 20.097}, "sites": [["Cs", "2c", "1/3", "2/3", 0.25], ["Cs", "4e", 0, 0, 0.1536], ["Cs", "4f", "1/3", "2/3", 0.0507], ["Pd", "2d", "1/3", "2/3", 0.75], ["As", "4f", "1/3", "2/3", 0.6286]], "relaxed_in": "r²SCAN+rVV10", "starting_structure": "a calculated one, made by putting other elements into a structure from the Materials Project or the Crystallography Open Database and relaxing it with the learned potential PET-OMat"}, "ground_state": {"method": "r²SCAN+rVV10", "program": "dft", "energy_above_hull_meV_per_atom": 0, "magnetic_order": "ferromagnetic", "kind_of_order_is_decided_in_this_method": false}, "notes_on_the_results": {"notes": ["The plasma frequency is 0.59 eV in the ab plane and 1.09 along c, with a root mean square of 0.79.", "The resistivity times λ is 177 × 10⁻¹⁶ Ω m² in the ab plane and 64.1 along c, with a harmonic mean of 111.", "The mean plasma frequency is 0.05 eV for the majority spin and 0.79 eV for the minority spin, which add in squares. In these sums the two spins have 0.00 and 0.62 states per eV and atom. With one relaxation time, the current's spin polarisation is 99%, in favour of the minority spin.", "These figures aren't quite converged: between the two densest k-meshes that were used, the lowest, the middle and the highest plasma frequency differ by 0.00, 0.00 and 0.05 eV, and their root mean square by 3%.", "The remaining notes are on the crystal's structure and ground state.", "The magnetic order is undecided, since the lowest states are too close to rank with confidence."]}, "run_times": {"this_property": ["r²SCAN+rVV10 single point with band energies, 29 runs (16 atoms, 256 k-points, spin-polarised): from 54 s (bands at 48 k-points) to 6.6 min (bands at 820 k-points) on 16 vCPUs, summing to 99 min.", "BoltzTraP2, band interpolation and Boltzmann transport, 6 runs (16 atoms, 10 bands): from 2 s (48 irreducible k-points) to 15 s (1,183 irreducible k-points) on 4 vCPUs (AMD EPYC), summing to 30 s.", "BoltzTraP2, band interpolation and Boltzmann transport, 2 runs (16 atoms, 10 bands): 74 s (3,310 irreducible k-points) and 8.3 min (9,030 irreducible k-points) on 32 vCPUs (Intel Xeon).", "Together these used 32 vCPU-hours."]}}